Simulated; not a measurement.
{"formula": "Ti2TaBi", "space_group": "P4/mmm", "property": "relaxed structure and formation energy", "method": {"name": "r²SCAN", "program": "dft", "known_error": "On compounds other than oxides and halides in our tests, it missed measured formation enthalpies by 0.06 eV per atom and volumes by 1.6% on average. Its competing phases and elements may have used any of our builds. Put on one zero, their energies agreed within 0.13 meV per atom in nine of ten, but about one magnetic run in fifty ended in another state."}, "notes": ["A learned potential took the relaxation's first steps, and DFT finished it. No distortion of lower symmetry was looked for, except any that an order of spins or orbitals brings, so the crystal may be unstable against one.", "The values with spin–orbit coupling rest on a further run, with no atom moved. All the others leave it out. In our tests on four compounds of Pb, formation energies lay 0.12 eV per atom below measured enthalpies on average without the coupling, and 0.03 below with it.", "The hull is built from a list of measured and predicted phases of these elements, in the same method. Most of those were relaxed by a learned potential and then loosely by DFT, which in a few left the potential's cell as it was.", "In our tests the cohesive energies of 22 transition metals missed by 0.4 eV per atom on average, and a compound carries its elements' errors in proportion.", "Without spin–orbit coupling, which lowers free atoms of Tl, Pb, Bi and Po, the cohesive energy is too high.", "The states at the Fermi level are averaged over about 0.1 eV.", "The formation energy is relative to ω-Ti (lower in r²SCAN than its usual form), bcc Ta and rhombohedral Bi.", "Our list of phases has no other structure of this formula, so none was compared."], "caution": "Some of these results are doubtful; see the notes after them.", "values": {"formation_energy_eV_per_atom": -0.115, "energy_above_hull_meV_per_atom": 73, "cohesive_energy_eV_per_atom": 5.02, "band_gap_eV": 0.0, "states_at_fermi_level_per_eV_per_atom": 0.75, "unenhanced_sommerfeld_coefficient_mJ_per_K2_per_mol_of_atoms": 1.76, "density_g_per_cm3": 10.72, "volume_Å3_per_atom": 18.8, "magnetic_order": "none", "list_of_orders": [{"order": "parallel spins", "energy_meV_per_magnetic_atom": -1.1}, {"order": "no moments", "energy_meV_per_magnetic_atom": 0}], "formation_energy_with_spin_orbit_eV_per_atom": -0.088, "band_gap_with_spin_orbit_eV": 0.0, "states_at_fermi_level_with_spin_orbit_per_eV_per_atom": 0.76, "dimensions_of_bonding": 3, "is_polar": false, "nearest_neighbours_Å": {"Ti–Ta": 2.87, "Ti–Bi": 2.96}, "neighbours": {"Ti": "4 Ta at 2.87 Å, 2 Ti at 2.89 and 3.24 Å and 4 Bi at 2.96 Å", "Ta": "8 Ti at 2.87 Å, 2 Bi at 3.06 Å and 4 Ta at 3.50 Å", "Bi": "8 Ti at 2.96 Å, 2 Ta at 3.06 Å and 4 Bi at 3.50 Å"}, "lowest_mixture_of_other_formulas": [{"formula": "Ti2Bi", "space_group": "I4/mmm", "share_of_atoms": 0.75, "formation_energy_eV_per_atom": -0.248, "structure_is_from": "the Materials Project"}, {"formula": "Ta", "space_group": "P-42_1m", "share_of_atoms": 0.25, "formation_energy_eV_per_atom": -0.01, "lies_below_the_elements_reference": true, "structure_is_from": "the Materials Project"}], "energy_above_that_mixture_meV_per_atom": 73}, "structure": {"cell": {"a": 3.504, "c": 6.127}, "sites": [["Ti", "2g", 0, 0, 0.2358], ["Ta", "1c", 0.5, 0.5, 0], ["Bi", "1d", 0.5, 0.5, 0.5]], "relaxed_in": "r²SCAN", "before_relaxation": {"source": "a calculated one from the Alexandria database", "space_group": "P4/mmm", "cell": {"a": 3.511, "c": 6.197}, "sites": [["Ti", "2g", 0, 0, 0.2325], ["Ta", "1c", 0.5, 0.5, 0], ["Bi", "1d", 0.5, 0.5, 0.5]]}}, "notes_on_the_results": {"notes": ["This is the lowest state found from eight collinear starts. The list's distances and energies, per Ti, are from rougher runs with fewer k-points, on the structure relaxed from parallel spins. With the two compared states relaxed and with the full k-points, the lowest of them loses its moments."]}, "run_times": {"relaxation_and_ground_state": ["The learned potential PET-MAD, first guess at the structure, which DFT may not use (4 atoms): 12 s on 4 vCPUs (AMD EPYC).", "r²SCAN single point, 11 runs: from 5 s (4 atoms, 400 k-points, light settings) to 45 s (8 atoms, 196 k-points, spin-polarised, light settings) on 4 vCPUs, summing to 2.8 min.", "r²SCAN relaxation (4 atoms, 486 k-points, 5 steps): 8 s on 4 vCPUs (AMD EPYC).", "r²SCAN relaxation, 5 runs (4 atoms, 2,744 k-points, 5 steps): from 12 s to 35 s (spin-polarised) on 16 vCPUs (AMD EPYC), summing to 2.1 min.", "r²SCAN single point with band energies (4 atoms, 576 k-points, bands at 270 k-points): 10 s on 4 vCPUs (AMD EPYC).", "r²SCAN single point with density of states (4 atoms, 2,000 k-points): 19 s on 4 vCPUs (Intel Xeon).", "r²SCAN+SOC single point with density of states (4 atoms, 2,000 k-points): 17 s on 16 vCPUs (AMD EPYC).", "Together these used 52 vCPU-minutes."]}}